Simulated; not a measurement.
{"formula": "La5In2", "space_group": "C2/c", "property": "electric field gradients and quadrupole couplings", "method": {"name": "r²SCAN", "program": "dft", "known_error": "In our tests on 74 crystals, 83 quadrupole couplings of various elements lay typically 10% from the measured ones, and within 25% four times in five, though small ones can be far off."}, "notes": ["The gradients are for atoms at rest. Vzz is the tensor's principal value of largest size. A coupling is the size of eQVzz/h, for the isotope's tabulated quadrupole moment Q (Stone, IAEA, INDC(NDS)-0833, 2021). A site's number counts its element's sites in the structure's order.", "Spin–orbit coupling is left out, which can move the gradients at and beside In. In our tests it moved some heavy elements' by next to nothing, and Bi's in Bi₂Se₃ by over half."], "caution": "Some of these results are doubtful; see the notes after them.", "structure": {"cell": {"a": 16.736, "b": 6.025, "c": 9.397, "beta": 97.66}, "sites": [["La", "4e", 0, 0.2211, 0.25], ["La", "8f", 0.1207, 0.2169, 0.9487], ["La", "8f", 0.2241, 0.3645, 0.3245], ["In", "8f", 0.0843, 0.2959, 0.5971]], "relaxed_in": "r²SCAN", "starting_structure": "a calculated one from the Alexandria database"}, "values": {"sites": {"La1": {"Vzz_1e21_V_per_m2": 7.07, "asymmetry": 0.15, "isotope": "139La", "quadrupole_coupling_size_MHz": 35.2, "highest_NQR_line_MHz": 7.53}, "La2": {"Vzz_1e21_V_per_m2": -9.61, "asymmetry": 0.84, "isotope": "139La", "quadrupole_coupling_size_MHz": 47.9, "highest_NQR_line_MHz": 9.49}, "La3": {"Vzz_1e21_V_per_m2": 14.1, "asymmetry": 0.38, "isotope": "139La", "quadrupole_coupling_size_MHz": 70.1, "highest_NQR_line_MHz": 14.8}, "In": {"Vzz_1e21_V_per_m2": 6.35, "asymmetry": 0.97, "Vzz_axis": "at 66° to its shortest bond (to La)", "isotope": "115In", "quadrupole_coupling_size_MHz": 119, "highest_NQR_line_MHz": 18.2}}}, "ground_state": {"method": "r²SCAN", "program": "dft", "energy_above_hull_meV_per_atom": 43, "magnetic_order": "none"}, "notes_on_the_results": {"notes": ["By Löwdin's projections, In's p orbital along the axis of Vzz holds 0.71 electrons, and the two across it 0.80 each on average. These counts move charge from anions to cations, so they compare only between sites with like neighbours, and to about 0.03 electron. In our tests an imbalance of under 0.2 electron followed the gradient poorly.", "At La1, La2 and La3, a coarser mesh of k-points may change the gradient by up to a quarter, or by 0.04 × 10²¹ V/m² where it is small.", "Where the asymmetry is near 1, Vzz's sign and axis say little.", "The remaining notes are on the crystal's structure and ground state.", "Another structure of this formula, one from Alexandria in space group Ibam, lies 6 meV per atom below the crystal."]}, "run_times": {"this_property": ["r²SCAN single point with electric field gradients, 2 runs (14 atoms): 14 s (225 k-points) and 33 s (480 k-points) on 16 vCPUs (AMD EPYC).", "r²SCAN single point (14 atoms, 225 k-points): 48 s on 16 vCPUs (Intel Xeon).", "Together these used 25 vCPU-minutes."]}}